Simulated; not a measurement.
{"formula": "Sc3OsC4", "space_group": "Immm", "property": "optical response and colour of a metal", "method": {"name": "r²SCAN", "program": "dft", "known_error": "In our tests on 21 metals, its reflectance near 633 nm missed the measured one by 4 percentage points in the median, but by 19 to 28 in copper, TiN and AuAl₂, and in an earlier test by 38 in VN."}, "notes": ["The spectrum is that of independent particles, without local fields or spin–orbit coupling. The free electrons' damping isn't calculated, but taken as 0.1 eV. The transitions between bands are smeared by 0.1 eV, and their lifetimes, which would smooth peaks and dips, are left out.", "A reflectance is a flat surface's at normal incidence, and the colour is that of its mirror reflection in daylight. They and ε are means over polarisations. The film is free-standing and has that mean ε, and the sunlight is AM1.5G. The sphere is far smaller than the wavelength, and a value for a range is a mean over photon energy.", "The lowest plasmon is taken as the first energy at which ε₁ rises through zero with an ε₂ under 2, or under 5 if that zero is sharp. The strongest peak of energy loss can lie far higher. Over 8 eV ε₁ often grazes zero, so the plasmon can be many eV wide, and another zero could have counted. Its energy hasn't been tested against measurement."], "structure": {"cell": {"a": 3.34, "b": 4.473, "c": 12.345}, "sites": [["Sc", "2a", 0, 0, 0], ["Sc", "4j", 0.5, 0, 0.3092], ["Os", "2c", 0.5, 0.5, 0], ["C", "8l", 0, 0.3392, 0.3717]], "relaxed_in": "r²SCAN", "starting_structure": "a measured one from the Crystallography Open Database"}, "values": {"unscreened_plasma_energy_of_free_electrons_eV": 3.51, "least_unscreened_plasma_energy_over_polarisations_eV": 1.92, "polarisation_of_plasmon_and_onset": "along b", "lowest_plasmon_eV": 14.28, "interband_onset_eV": null, "reflectance_percent": {"450 nm": 44, "550 nm": 46, "633 nm": 46, "650 nm": 47}, "permittivity_at_633_nm": {"ε1": 6.4, "ε2": 20}, "interband_ε2": {"0.5 eV": 4.9, "0.75 eV": 6.1, "1 eV": 9.3, "1.25 eV": 12, "1.5 eV": 12, "2 eV": 18, "3 eV": 14, "5 eV": 8.0}, "colour_CIELAB": {"L*": 73, "a*": 0, "b*": 3, "C*": 3}, "sunlight_absorbed_by_an_opaque_piece_percent": 54, "daylight_through_a_10_nm_film_percent": 30, "width_of_hyperbolic_range_eV": 0.36, "absorption_of_a_small_sphere_in_water_um2_per_um3": {"400 to 700 nm": 12, "700 to 1350 nm": 4.5}, "mean_interband_ε2_from_800_to_2500_nm": 9.3}, "ground_state": {"method": "r²SCAN", "program": "dft", "energy_above_hull_meV_per_atom": 2, "magnetic_order": "none"}, "notes_on_the_results": {"notes": ["The free electrons' plasma energy is 3.51 eV (2.8 along a, 5.1 along b and 1.9 along c). The plasmon is given for light polarised along b, where the crystal conducts best. That polarisation's ε₁ first rises through zero at 1.02 eV, but with an ε₂ of 14 that is too damped to count as a plasmon. The lowest zero that is sharp, or has little loss, is the plasmon at 14.28 eV.", "Up to 8 eV, the mean ε₂ of the transitions between bands has local peaks of 22 at 1.9 eV and 15 at 2.8 eV. For light polarised along b, the ε₂ of the transitions between bands is already over 1 at 0.3 eV, the lowest energy that is looked at, so no onset is given. A clear window, in which it stays under 1 just above the plasmon, is looked for only where the plasmon lies under 5 eV.", "At 633 nm, by axis, ε is 2.2 + 38i along a, 7.3 + 14i along b and 9.8 + 8.6i along c. Depending on the polarisation, it reflects 63% along a, 42% along b and 35% along c, a contrast of 28 points.", "The absorption of a small sphere of it in water has no strong, clear peak between 0.5 and 5 eV, but rises to 49 μm² per μm³ by 5 eV. The sphere's plasmon needs ε₁ near −3.5 and a small ε₂.", "From 0.47 eV to 0.83 eV the crystal is hyperbolic: ε₁ is negative for one polarisation and positive for another, and in both larger in size than ε₂. The loss matters least at 0.60 eV, where ε is −1.8 + 5.5i along a, −47 + 20i along b and 14 + 6.0i along c. Its lower end is set by the positive ε₁, and just beyond it ε is 6.1 + 6.9i along c. Its upper end is set by the negative ε₁, and just beyond it ε is −12 + 13i along b."]}, "run_times": {"this_property": ["r²SCAN single point with independent-particle optics (8 atoms, 800 k-points, 51 empty bands): 46 min on 4 vCPUs (AMD EPYC)."]}}